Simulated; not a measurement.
{"material": "amorphous SiO₂/largely crystalline HfO₂ with an oxide layer of 50% Gd and 50% La", "family": "dipole layers between amorphous silica and largely crystalline hafnia", "design": {"dopant": "La", "codopant": "Gd", "share": 50}, "added_cations_1e14_per_cm2": {"Gd": 3.63, "La": 3.63}, "method": "Learned potentials made this structure. NEP89 quenched the two films, and PET-MAD relaxed them, and then, with every mass set to 25 u, melted the middle of the stack at 5000 K, held it at 3200 K for 4.5 ps, cooled it to 1400 K in 9 ps and then to 100 K, and relaxed it. r²SCAN in VASP at 420 eV (PAW, Γ point, dipole correction) then relaxed it for up to 12 steps, towards 0.12 eV/Å. Atoms tagged 0 stayed where the potentials put them, and those tagged 2 moved as one body. A threshold shift is the vacuum step of a blank, which is the same stack with a layer of HfO₂, less this stack's. The learned potential is poor for open 4f shells, so it melted Y in place of Gd, and only the DFT relaxation tells the two apart. There Gd is trivalent, with its 4f electrons held in the core, so their levels are left out of the gap. Our DFT code has no PAW file of Eu, Gd or Yb with 4f in the core, so VASP calculated these cells. The undoped ones are our DFT code's.", "check_against_measurements": "This method missed its check: for six elements, differences between mean shifts were 0.32 V off, where 0.25 was allowed and predicting no change gives 0.44. That supports a large change's direction, and not its size. The other quantities are unchecked. Measured with Gd alone, in other stacks: about −0.35 V from a cap of unknown dose, though +0.11 V without the gate's silicon overlayer (Caraveo-Frescas et al., Applied Physics Letters, 2012).", "limits": "There is no silicon channel, gate metal or fixed charge, and the layer was put at the interface by hand. The potentials have no explicit long-range electrostatics. PET-MAD's energies favour large dipoles more than r²SCAN's do, so it probably exaggerates differences between layers. The slab's free faces can set its gap. The melt's height is fixed by an assumed volume for each oxide, which the added thickness mostly repeats.", "note": "This is one small glass. Its step scatters from glass to glass by 0.6 to 1.2 V, depending on the layer, so only the mean of many is a prediction. A state's shares are of its weight inside VASP's PAW spheres, and another division would give other shares.", "zero_of_the_shifts": "The blank only adds HfO₂ to HfO₂, which should shift nothing, yet its vacuum step lies 0.26 ± 0.05 V from that of the stack with no layer, for an unknown cause. So the zero of these shifts is unsure by about that much, and those from the blank were mostly more negative than the measured ones.", "threshold_shift_of_all_cells_V": {"mean": -0.617, "standard_error": 0.077, "cells": 128, "mean_from_the_stack_with_no_layer": -0.352}, "r2SCAN": {"vacuum_step_hafnia_less_silica_eV": 0.538, "slab_gap_eV": 2.034, "highest_filled_state_shares": {"O": 0.89, "Si": 0.0, "Hf": 0.1, "La": 0.0, "Gd": 0.0}, "lowest_empty_state_shares": {"O": 0.54, "Si": 0.45, "Hf": 0.0, "La": 0.0, "Gd": 0.0}, "threshold_shift_V": -1.629, "largest_force_left_eV_per_angstrom": 0.126, "dopants": {"Gd": {"effective_coordination_number": 5.84, "oxygen_bond_angstrom": 2.325, "share_of_its_oxygens_on_Si": 0.43, "share_of_its_oxygens_on_Hf": 0.52}, "La": {"effective_coordination_number": 5.95, "oxygen_bond_angstrom": 2.443, "share_of_its_oxygens_on_Si": 0.41, "share_of_its_oxygens_on_Hf": 0.64}}, "Si_O_Si_bridges": 41, "oxygens_on_one_Si": 13, "O_O_bonds": 0}, "structure_from_the_learned_potentials": {"cell_angstrom": [10.5, 10.5, 30.0], "elements": "O O O Si O O Si Si O O O O O O Si O O Si Si O O O Si O O Si Si Si Si O O O Si Si O O O O O O O O O Si O Si O O O O O O Si Si Si O Si O Si O Si O O Si O Si Si O O O O O O O Hf Hf O O O Hf O O O Hf O Hf Hf O O O O Hf O Hf O O Hf O Hf O Hf O O Hf O Hf O O O O O O Hf O O O O Hf Hf Hf O O O O O Hf O Hf O O O Hf Hf Hf O O Hf O Hf O O O O O La O O O La Gd O O O Gd O La Gd O O O Gd O O La", "tags": "01010100010011000111100111110000001010000111001100110011100000001111001121211112211112222111111121111222212212222111221122211112121121122122112111111111111111111111", "positions_angstrom": [[1.491, 1.993, 9.069], [2.569, 3.66, 10.832], [9.067, 2.102, 5.563], [7.417, 4.982, 16.064], [9.126, 8.83, 7.721], [2.807, 2.776, 13.298], [10.117, 4.784, 8.445], [3.852, 3.66, 6.732], [1.049, 8.034, 7.788], [2.505, 0.635, 20.378], [8.272, 7.332, 5.72], [5.706, 0.946, 8.29], [7.041, 2.204, 10.035], [0.059, 10.262, 9.271], [5.2, 6.271, 7.347], [8.322, 10.027, 5.526], [3.523, 3.583, 8.292], [1.08, 0.683, 10.151], [1.737, 2.932, 12.148], [0.555, 4.027, 12.484], [5.869, 8.535, 9.615], [2.605, 4.09, 5.82], [10.39, 8.672, 8.723], [4.022, 10.326, 12.195], [9.231, 5.79, 11.897], [7.007, 3.0, 11.51], [6.942, 8.872, 10.778], [9.747, 4.295, 11.538], [1.323, 4.971, 6.194], [8.034, 4.657, 5.917], [4.728, 7.453, 6.341], [4.507, 6.543, 8.794], [7.152, 0.854, 9.041], [3.943, 8.838, 6.637], [3.559, 8.031, 10.698], [4.949, 4.838, 6.642], [10.298, 4.474, 9.996], [9.481, 3.463, 7.741], [6.614, 1.457, 5.844], [8.233, 0.871, 7.822], [0.058, 4.29, 5.455], [7.572, 10.223, 10.13], [0.902, 1.672, 11.466], [4.362, 8.042, 9.357], [1.112, 4.947, 7.822], [1.286, 8.006, 6.175], [8.654, 3.169, 11.763], [2.025, 10.027, 10.683], [4.82, 10.1, 6.21], [6.773, 6.34, 7.608], [6.418, 4.518, 11.682], [10.383, 7.635, 9.969], [9.26, 3.594, 6.124], [5.319, 1.043, 6.7], [2.405, 3.244, 9.329], [2.517, 8.199, 12.843], [3.632, 7.29, 13.672], [9.29, 6.03, 7.805], [9.034, 8.709, 6.096], [0.013, 8.662, 5.447], [8.076, 6.075, 6.724], [2.578, 8.879, 5.786], [1.52, 6.485, 5.697], [8.101, 0.973, 6.199], [6.438, 8.798, 12.292], [3.03, 9.22, 11.683], [9.63, 7.385, 11.397], [10.325, 7.924, 12.676], [3.565, 8.89, 8.216], [4.25, 2.17, 6.304], [4.788, 6.36, 12.968], [6.198, 2.218, 12.694], [6.769, 5.386, 23.847], [9.62, 10.286, 19.504], [4.057, 5.623, 23.947], [3.234, 9.081, 19.92], [7.178, 8.805, 18.043], [4.5, 3.502, 20.395], [1.593, 0.132, 16.261], [4.174, 1.72, 23.986], [8.081, 0.271, 23.989], [4.332, 8.436, 14.577], [7.13, 4.146, 20.594], [8.212, 8.783, 19.99], [7.11, 9.87, 15.553], [6.839, 7.313, 23.16], [1.275, 3.579, 22.377], [5.136, 7.336, 24.38], [10.355, 3.503, 23.966], [4.433, 7.441, 19.957], [1.542, 7.19, 16.432], [10.275, 3.725, 17.494], [1.557, 2.482, 18.116], [0.23, 10.444, 17.672], [8.153, 1.48, 21.676], [4.078, 4.109, 15.61], [9.432, 9.093, 23.782], [4.442, 9.42, 18.314], [5.72, 7.292, 18.351], [2.083, 6.931, 20.762], [8.859, 1.678, 19.804], [7.898, 8.071, 24.553], [8.184, 6.196, 22.016], [9.047, 5.122, 23.54], [5.564, 1.969, 22.553], [2.901, 2.392, 19.566], [2.588, 2.129, 22.904], [4.768, 5.41, 22.132], [2.536, 5.479, 18.454], [2.203, 5.035, 23.384], [2.852, 0.012, 24.146], [8.356, 9.026, 22.071], [6.259, 3.891, 22.398], [4.297, 7.096, 16.903], [3.098, 9.353, 21.9], [2.092, 3.973, 20.614], [10.13, 6.782, 24.026], [4.047, 8.95, 23.616], [3.63, 5.506, 20.186], [8.05, 8.292, 16.171], [4.504, 3.67, 24.461], [5.365, 0.03, 24.106], [7.892, 3.31, 23.445], [9.573, 3.512, 19.562], [9.784, 8.863, 16.963], [8.851, 5.546, 20.159], [7.152, 1.913, 18.92], [9.259, 1.815, 23.323], [9.868, 5.551, 18.305], [0.08, 0.365, 23.934], [9.817, 7.399, 20.169], [5.939, 3.528, 18.892], [6.701, 0.13, 22.48], [2.99, 5.616, 16.447], [7.335, 6.878, 19.661], [2.75, 7.363, 23.842], [1.561, 0.233, 22.413], [4.404, 0.485, 15.796], [1.167, 6.84, 22.635], [5.672, 8.784, 22.213], [0.235, 1.801, 21.768], [10.378, 5.125, 21.893], [0.709, 8.809, 22.749], [6.825, 10.175, 20.38], [5.6, 0.002, 13.767], [6.735, 4.959, 14.56], [9.64, 1.674, 17.59], [6.785, 3.896, 17.085], [0.199, 6.35, 14.62], [4.89, 4.118, 13.542], [1.702, 9.122, 18.631], [8.44, 7.229, 14.525], [1.24, 4.34, 16.186], [3.186, 9.046, 16.396], [9.034, 4.623, 15.954], [2.799, 2.192, 15.998], [7.013, 6.524, 12.915], [5.173, 5.377, 18.781], [8.077, 7.691, 10.911], [4.402, 2.234, 18.162], [0.89, 7.026, 18.649], [7.121, 6.487, 16.767], [2.694, 6.158, 14.382], [6.081, 0.385, 17.53]]}, "structure_after_r2SCAN": {"cell_angstrom": [10.5, 10.5, 30.0], "elements": "O O O Si O O Si Si O O O O O O Si O O Si Si O O O Si O O Si Si Si Si O O O Si Si O O O O O O O O O Si O Si O O O O O O Si Si Si O Si O Si O Si O O Si O Si Si O O O O O O O Hf Hf O O O Hf O O O Hf O Hf Hf O O O O Hf O Hf O O Hf O Hf O Hf O O Hf O Hf O O O O O O Hf O O O O Hf Hf Hf O O O O O Hf O Hf O O O Hf Hf Hf O O Hf O Hf O O O O O La O O O La Gd O O O Gd O La Gd O O O Gd O O La", "tags": "01010100010011000111100111110000001010000111001100110011100000001111001121211112211112222111111121111222212212222111221122211112121121122122112111111111111111111111", "positions_angstrom": [[1.491, 1.993, 9.069], [2.549, 3.596, 10.87], [9.067, 2.102, 5.563], [7.067, 5.101, 15.963], [9.126, 8.83, 7.721], [2.637, 2.706, 13.32], [10.117, 4.784, 8.445], [3.852, 3.66, 6.732], [1.049, 8.034, 7.788], [2.076, 0.84, 20.198], [8.272, 7.332, 5.72], [5.706, 0.946, 8.29], [7.02, 2.225, 9.991], [-0.026, 10.284, 9.207], [5.2, 6.271, 7.347], [8.322, 10.027, 5.526], [3.523, 3.583, 8.292], [1.029, 0.664, 10.075], [1.622, 2.851, 12.132], [0.459, 3.953, 12.433], [5.95, 8.56, 9.418], [2.605, 4.09, 5.82], [10.39, 8.672, 8.723], [3.782, 10.556, 12.095], [9.239, 5.848, 11.911], [6.895, 3.08, 11.435], [6.907, 8.893, 10.693], [9.664, 4.331, 11.53], [1.323, 4.971, 6.194], [8.034, 4.657, 5.917], [4.728, 7.453, 6.341], [4.507, 6.543, 8.794], [7.152, 0.854, 9.041], [3.943, 8.838, 6.637], [3.744, 8.161, 10.72], [4.949, 4.838, 6.642], [10.237, 4.497, 9.996], [9.481, 3.463, 7.741], [6.614, 1.457, 5.844], [8.233, 0.871, 7.822], [0.058, 4.29, 5.455], [7.591, 10.245, 10.125], [0.841, 1.575, 11.429], [4.421, 8.066, 9.325], [1.112, 4.947, 7.822], [1.286, 8.006, 6.175], [8.532, 3.25, 11.761], [2.01, 9.967, 10.415], [4.82, 10.1, 6.21], [6.773, 6.34, 7.608], [6.319, 4.601, 11.49], [10.343, 7.662, 9.982], [9.26, 3.594, 6.124], [5.319, 1.043, 6.7], [2.456, 3.191, 9.362], [2.329, 8.284, 12.637], [3.386, 7.349, 13.52], [9.29, 6.03, 7.805], [9.034, 8.709, 6.096], [0.013, 8.662, 5.447], [8.076, 6.075, 6.724], [2.578, 8.879, 5.786], [1.52, 6.485, 5.697], [8.101, 0.973, 6.199], [6.242, 8.868, 12.135], [2.967, 9.32, 11.567], [9.55, 7.448, 11.404], [10.14, 8.101, 12.68], [3.565, 8.89, 8.216], [4.25, 2.17, 6.304], [4.503, 6.363, 12.827], [6.036, 2.312, 12.584], [6.187, 5.537, 23.614], [9.121, 10.426, 19.31], [3.475, 5.774, 23.714], [2.844, 9.355, 19.708], [6.742, 8.918, 17.841], [4.054, 3.666, 20.242], [1.175, 0.283, 16.11], [3.592, 1.871, 23.753], [7.499, 0.422, 23.756], [4.127, 8.511, 14.375], [6.64, 4.313, 20.41], [7.711, 8.936, 19.797], [6.836, 10.033, 15.421], [6.257, 7.464, 22.928], [0.693, 3.73, 22.145], [4.554, 7.487, 24.147], [9.773, 3.654, 23.733], [3.871, 7.603, 19.712], [1.194, 7.351, 16.274], [9.894, 3.876, 17.364], [1.141, 2.655, 17.952], [-0.183, 10.588, 17.515], [7.588, 1.592, 21.443], [3.728, 4.242, 15.507], [8.85, 9.244, 23.549], [4.016, 9.577, 18.076], [5.249, 7.422, 18.189], [1.546, 6.949, 20.596], [8.458, 1.852, 19.643], [7.316, 8.222, 24.32], [7.602, 6.347, 21.783], [8.465, 5.274, 23.308], [4.982, 2.121, 22.32], [2.476, 2.579, 19.402], [2.006, 2.281, 22.672], [4.185, 5.561, 21.899], [2.068, 5.599, 18.27], [1.621, 5.187, 23.151], [2.27, 0.163, 23.913], [7.774, 9.178, 21.839], [5.677, 4.043, 22.166], [3.907, 7.23, 16.698], [2.49, 9.476, 21.675], [1.612, 4.108, 20.43], [9.548, 6.934, 23.794], [3.465, 9.101, 23.383], [3.124, 5.667, 20.009], [7.677, 8.413, 16.053], [3.922, 3.821, 24.228], [4.783, 0.182, 23.874], [7.31, 3.461, 23.212], [9.12, 3.692, 19.377], [9.41, 8.966, 16.827], [8.36, 5.706, 19.971], [6.725, 2.081, 18.801], [8.676, 1.966, 23.09], [9.42, 5.718, 18.121], [-0.503, 0.516, 23.701], [9.304, 7.558, 20.022], [5.495, 3.68, 18.749], [6.119, 0.281, 22.248], [2.617, 5.738, 16.314], [6.844, 7.032, 19.463], [2.168, 7.514, 23.609], [0.979, 0.385, 22.18], [4.074, 0.62, 15.585], [0.585, 6.992, 22.402], [5.09, 8.935, 21.98], [-0.352, 1.95, 21.504], [9.796, 5.262, 21.664], [0.127, 8.96, 22.516], [6.225, 10.26, 20.114], [5.4, 0.124, 13.667], [6.419, 5.021, 14.448], [9.248, 1.83, 17.457], [6.425, 4.04, 16.994], [-0.138, 6.474, 14.601], [4.607, 4.168, 13.471], [1.274, 9.348, 18.499], [8.107, 7.338, 14.417], [0.861, 4.51, 16.02], [2.826, 9.183, 16.15], [8.67, 4.711, 15.826], [2.443, 2.305, 15.895], [6.759, 6.564, 12.792], [4.689, 5.518, 18.599], [8.006, 7.696, 10.871], [3.977, 2.375, 18.013], [0.444, 7.216, 18.505], [6.731, 6.609, 16.606], [2.384, 6.295, 14.252], [5.716, 0.531, 17.431]]}, "run_times": ["melt and quench of 2 cells with the learned potential PET-MAD, 64 runs (164 atoms): 2,233 to 5,214 s each on 4 vCPUs (AMD EPYC, Intel Xeon).", "r²SCAN relaxation in VASP, 128 runs (164 atoms): 1,324 to 6,794 s each on 16 vCPUs (AMD EPYC, Intel Xeon).", "HSE06 single point in VASP, 4 runs (164 atoms): 1,535 to 2,508 s each on 16 vCPUs (AMD EPYC)."]}